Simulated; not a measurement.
{"formula": "Ti2MoFe", "space_group": "P4/mmm", "property": "orbital make-up of the electronic states", "method": {"name": "r²SCAN, with Löwdin's projections of the states", "program": "our DFT code", "known_error": "In our tests on 61 crystals, our DFT code and VASP agreed within 0.05 eV on a centre and 1 point on a share nine times in ten, but another choice of orbitals often changes a share by 10 to 60% of itself, and typically moves a centre by 0.1 eV, or by 0.3 for an early metal's d and 0.7 for a metal's p."}, "notes": ["Our DFT code projects the states on free atoms' orbitals, made orthogonal by Löwdin's method, and our own script averages over energy, so counts and shares are approximate.", "A shell's centre is the mean energy of the middle 80% of its filled states, over all its element's atoms, and its marks are the means around their 10% and 90% points. Its count includes its share of the bonds, so a formally empty shell has one too.", "Energies are from the Fermi level, and states are counted down to −12 eV, or −17 for Ti 3d and Mo 4d. A shell may have gaps between its marks, so its centre is a mean and needn't be a level. Weight in a distant band can pull a mark far out, and the centre too.", "Densities of states are of both spins, and are converged to about 5%, except beside narrow peaks and in dips. Those at the Fermi level are averaged over about 0.1 eV, so beside a steep edge they take in its tail.", "The rest of the states lies in shells that aren't named, such as most elements' outer s, or in no orbital, as between the atoms. Most metals' empty p shells aren't projected on, so their neighbours' counts and shares take in part of that weight.", "The remaining notes are on the crystal's structure and ground state.", "r²SCAN puts the magnetic metals Cr, Fe and Co too low in energy beside many of their compounds, so one that has been made can seem unstable, most of all where that element is among its competing phases.", "r²SCAN can give a metal moments that are too large, or that the real one lacks, and can choose the wrong order."], "structure": {"cell": {"a": 3.091, "c": 6.158}, "sites": [["Ti", "2g", 0, 0, 0.2588], ["Mo", "1c", 0.5, 0.5, 0], ["Fe", "1d", 0.5, 0.5, 0.5]], "relaxed_in": "r²SCAN", "starting_structure": "a calculated one from the Alexandria database"}, "values": {"filled_shells": {"Ti 3d": {"electrons_per_atom": 2.9, "centre_eV": -1.6, "lower_mark_eV": -3.4, "upper_mark_eV": -0.3}, "Mo 4d": {"electrons_per_atom": 5.5, "centre_eV": -1.8, "lower_mark_eV": -3.4, "upper_mark_eV": -0.4}, "Fe 3d": {"electrons_per_atom": 6.8, "centre_eV": -2.08, "lower_mark_eV": -3.4, "upper_mark_eV": -0.5}}, "states_at_the_fermi_level_per_eV_per_atom": 1.06, "mean_states_per_eV_per_atom_in_ranges_from_the_fermi_level": {"−1.5 to 0 eV": 1.43, "−0.3 to 0 eV": 1.35, "0 to 0.3 eV": 0.84, "0 to 1.5 eV": 0.72}, "shares_at_the_fermi_level_percent": {"Ti 3d": 36, "Fe 3d": 27, "Mo 4d": 24, "the rest": 14}, "states_at_the_fermi_level_per_eV_per_atom_of_its_element": {"Ti 3d": 0.75, "Mo 4d": 1.0, "Fe 3d": 1.12}}, "ground_state": {"method": "r²SCAN", "program": "our DFT code", "energy_above_hull_meV_per_atom": 85, "magnetic_order": "antiferromagnetic"}, "notes_on_the_results": {"notes": ["Within 1.5 eV of the Fermi level the density of states, per eV and atom and averaged over about 0.1 eV, is highest (1.61) at −1.20 eV. Within 1.5 eV of the Fermi level it is lowest (0.51) at the upper end of that range."]}, "run_times": {"this_property": ["Our DFT code, r²SCAN single point with density of states, 2 runs (8 atoms, 363 k-points, 2,646-point k-mesh for the density of states, spin-polarised): 18 to 44 s each on 16 vCPUs (AMD EPYC)."]}}